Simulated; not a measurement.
{"formula": "LaIrGa", "space_group": "P-62m", "property": "relaxed structure and formation energy", "method": {"name": "r²SCAN", "program": "our DFT code", "known_error": "On alloys and other crystals with few anions or none in our tests, it missed measured formation enthalpies by 0.05 eV per atom and volumes by 1.5% on average. Its competing phases and elements may have used any of our builds. Put on one zero, their energies agreed within 0.13 meV per atom in nine of ten, but about one magnetic run in fifty ended in another state."}, "notes": ["A learned potential took the relaxation's first steps, and DFT finished it. No distortion of lower symmetry was looked for, except any that an order of spins or orbitals brings, so the crystal may be unstable against one.", "The values with spin–orbit coupling rest on a further run, with no atom moved. All the others leave it out. In our tests on six compounds, our DFT code and VASP differed by 0.01 eV per atom on average in the coupling's effect on the formation energy.", "The hull is built from a list of measured and predicted phases of these elements, in the same method. Most of those were relaxed by a learned potential and then loosely by DFT, which in a few left the potential's cell as it was.", "In our tests the cohesive energies of 22 transition metals missed by 0.4 eV per atom on average, and a compound carries its elements' errors in proportion.", "The states at the Fermi level are averaged over about 0.1 eV.", "A label such as Ir1 counts that element's sites, in the structure's order.", "The formation energy is relative to double hcp La, fcc Ir and α-Ga."], "structure": {"cell": {"a": 7.201, "c": 4.186}, "sites": [["La", "3f", 0.4173, 0, 0], ["Ir", "1a", 0, 0, 0], ["Ir", "2d", "1/3", "2/3", 0.5], ["Ga", "3g", 0.77, 0, 0.5]], "relaxed_in": "r²SCAN", "before_relaxation": {"source": "a calculated one from the Alexandria database", "space_group": "P-62m", "cell": {"a": 7.328, "c": 4.12}, "sites": [["La", "3f", 0.416, 0, 0], ["Ir", "1a", 0, 0, 0], ["Ir", "2d", "1/3", "2/3", 0.5], ["Ga", "3g", 0.7646, 0, 0.5]]}}, "values": {"formation_energy_eV_per_atom": -0.822, "energy_above_hull_meV_per_atom": 31, "cohesive_energy_eV_per_atom": 5.45, "band_gap_eV": 0.0, "states_at_fermi_level_per_eV_per_atom": 0.87, "unenhanced_sommerfeld_coefficient_mJ_per_K2_per_mol_of_atoms": 2.06, "density_g_per_cm3": 10.62, "volume_Å3_per_atom": 20.89, "magnetic_order": "none", "formation_energy_with_spin_orbit_eV_per_atom": -0.803, "band_gap_with_spin_orbit_eV": 0.0, "states_at_fermi_level_with_spin_orbit_per_eV_per_atom": 0.84, "dimensions_of_bonding": 3, "is_polar": false, "nearest_neighbours_Å": {"Ir–Ga": 2.67, "La–Ir": 3.01}, "neighbours": {"La": "5 Ir at 3.01 Å, 6 Ga (2 at 3.29 and 4 at 3.34 Å) and 4 La at 3.75 Å", "Ir1": "6 Ga at 2.67 Å and 3 La at 3.01 Å", "Ir2": "3 Ga at 2.85 Å and 6 La at 3.01 Å", "Ga": "4 Ir (2 at 2.67 and 2 at 2.85 Å), 2 Ga at 2.87 Å and 6 La (2 at 3.29 and 4 at 3.34 Å)"}, "lowest_mixture_of_other_formulas": [{"formula": "La2Ir2Ga", "space_group": "C2/c", "share_of_atoms": 0.606, "formation_energy_eV_per_atom": -0.852, "structure_is_from": "Alexandria"}, {"formula": "La2Ir3Ga5", "space_group": "Ibam", "share_of_atoms": 0.303, "formation_energy_eV_per_atom": -0.831, "structure_is_from": "Alexandria"}, {"formula": "LaGa2", "space_group": "P6/mmm", "share_of_atoms": 0.091, "formation_energy_eV_per_atom": -0.819, "structure_is_from": "the Materials Project"}], "energy_above_that_mixture_meV_per_atom": 21}, "notes_on_the_results": {"notes": ["The crystal lies 31 meV per atom above another structure of this formula, one built by analogy with a form of CeIrGa, in space group Pnma. That structure has a formation energy of −0.853 eV per atom and 20.9 Å³ per atom, and is listed with 12 atoms in its primitive cell. On its own mesh of k-points, that structure's gap is zero in r²SCAN.", "No lower state came from starting with parallel or opposed spins."]}, "run_times": {"relaxation_and_ground_state": ["The learned potential PET-MAD, first guess at the structure, which DFT may not use (9 atoms): 16 s on 4 vCPUs (AMD EPYC).", "Our DFT code, r²SCAN single point, 14 runs (9 atoms): from 6 s (324 k-points, light settings) to 23 s (588 k-points) on 4 vCPUs (AMD EPYC), summing to 3.9 min.", "Our DFT code, r²SCAN single point, 5 runs (18 atoms, spin-polarised, light settings): from 12 s (5×5×5 k-mesh) to 31 s (180 k-points) on 16 vCPUs (AMD EPYC), summing to 94 s.", "Our DFT code, r²SCAN relaxation (9 atoms, 243 k-points, 6 steps): 29 s on 4 vCPUs (AMD EPYC).", "Our DFT code, r²SCAN single point with band energies (9 atoms, 360 k-points, bands at 120 k-points): 18 s on 16 vCPUs (AMD EPYC).", "Our DFT code, r²SCAN single point with density of states (9 atoms, 112 k-points, 896-point k-mesh for the density of states): 12 s on 4 vCPUs (AMD EPYC).", "Our DFT code, r²SCAN+SOC single point with density of states (9 atoms, 112 k-points, 896-point k-mesh for the density of states): 26 s on 16 vCPUs (AMD EPYC).", "Together these used 56 vCPU-minutes."]}}